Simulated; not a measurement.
{"formula": "Yb2Ni7", "space_group": "R-3m", "property": "relaxed structure and formation energy", "method": {"name": "r²SCAN", "program": "our DFT code", "known_error": "On magnetic metals in our tests, it missed measured formation enthalpies by 0.08 eV per atom and volumes by 2% on average. Its competing phases and elements may have used any of our builds. Put on one zero, their energies agreed within 0.13 meV per atom in nine of ten, but about one magnetic run in fifty ended in another state."}, "notes": ["A learned potential took the relaxation's first steps, and DFT finished it. No distortion of lower symmetry was looked for, except any that an order of spins or orbitals brings, so the crystal may be unstable against one.", "The values with spin–orbit coupling rest on a further run, with no atom moved and the spins started along c. All the others leave it out. In our tests on six compounds, our DFT code and VASP differed by 0.01 eV per atom on average in the coupling's effect on the formation energy.", "The hull is built from a list of measured and predicted phases of these elements, in the same method. Most of those were relaxed by a learned potential and then loosely by DFT, which in a few left the potential's cell as it was.", "In our tests the cohesive energies of 22 transition metals missed by 0.4 eV per atom on average, and a compound carries its elements' errors in proportion.", "The states at the Fermi level are averaged over about 0.1 eV.", "A label such as Yb1 counts that element's sites, in the structure's order.", "The formation energy is relative to fcc Yb and ferromagnetic fcc Ni.", "r²SCAN binds trivalent Yb too weakly, by about 0.6 eV for each Yb atom beyond its usual error, and divalent YbCl₂ by 0.4, in our tests against measurement. It also puts Yb's filled 4f levels too high, which narrows the gap of a compound of divalent Yb or closes it.", "r²SCAN can give a metal moments that are too large, or that the real one lacks, and can choose the wrong order."], "caution": "Some of these results are doubtful; see the notes after them.", "values": {"formation_energy_eV_per_atom": -0.252, "energy_above_hull_meV_per_atom": 0, "cohesive_energy_eV_per_atom": 4.32, "band_gap_eV": 0.0, "states_at_fermi_level_per_eV_per_atom": 1.67, "unenhanced_sommerfeld_coefficient_mJ_per_K2_per_mol_of_atoms": 3.93, "density_g_per_cm3": 10.26, "volume_Å3_per_atom": 13.61, "magnetic_order": "ferromagnetic", "kind_of_order_is_decided_in_this_method": false, "net_moment_μB_per_formula_unit": 3.25, "formation_energy_with_spin_orbit_eV_per_atom": -0.276, "band_gap_with_spin_orbit_eV": 0.0, "states_at_fermi_level_with_spin_orbit_per_eV_per_atom": 2.2, "dimensions_of_bonding": 3, "is_polar": false, "nearest_neighbours_Å": {"Ni–Ni": 2.39, "Yb–Ni": 2.81}, "neighbours": {"Yb1": "12 Ni (6 at 2.81, 3 at 2.89 and 3 at 3.04 Å) and 4 Yb (3 at 3.11 and 1 at 3.45 Å)", "Yb2": "18 Ni (6 at 2.82, 6 at 3.05 and 6 at 3.20 Å) and 1 Yb at 3.45 Å", "Ni1": "6 Ni at 2.48 Å and 6 Yb at 2.89 Å [icosahedron]", "Ni2 and Ni3": "9 Ni (6 at 2.39 to 2.42 and 3 at 2.82 Å) and 3 Yb at 2.82 Å", "Ni4": "8 Ni (2 at 2.41, 2 at 2.42 and 4 at 2.44 Å) and 4 Yb at 3.05 Å [icosahedron]", "Ni5": "7 Ni at 2.39 to 2.48 Å and 5 Yb (2 at 2.81, 1 at 3.04 and 2 at 3.20 Å) [icosahedron]"}, "lowest_mixture_of_other_formulas": [{"formula": "Yb5Ni19", "space_group": "R-3m", "share_of_atoms": 0.667, "formation_energy_eV_per_atom": -0.24, "structure_is_by_analogy": true}, {"formula": "YbNi3", "space_group": "R-3m", "share_of_atoms": 0.333, "formation_energy_eV_per_atom": -0.274, "structure_is_from": "the Materials Project"}], "energy_above_that_mixture_meV_per_atom": -1}, "structure": {"cell": {"a": 4.881, "c": 35.623}, "sites": [["Yb", "6c", 0, 0, 0.3518], ["Yb", "6c", 0, 0, 0.4486], ["Ni", "3a", 0, 0, 0], ["Ni", "6c", 0, 0, 0.1119], ["Ni", "6c", 0, 0, 0.2218], ["Ni", "9d", 0.5, 0, 0.5], ["Ni", "18h", 0.1665, 0.8335, 0.724]], "relaxed_in": "r²SCAN", "before_relaxation": {"source": "a calculated one from the Materials Project", "space_group": "R-3m", "cell": {"a": 4.879, "c": 35.463}, "sites": [["Yb", "6c", 0, 0, 0.3527], ["Yb", "6c", 0, 0, 0.4485], ["Ni", "3a", 0, 0, 0], ["Ni", "6c", 0, 0, 0.1114], ["Ni", "6c", 0, 0, 0.2225], ["Ni", "9d", 0.5, 0, 0.5], ["Ni", "18h", 0.1657, 0.8343, 0.7228]]}}, "notes_on_the_results": {"notes": ["Another structure of this formula, one built by analogy with a form of Er₂Ni₇, in space group P6_3/mmc, is level with the crystal, and has nearly the same volume.", "The relaxed crystal is itself among the listed phases, one from the Materials Project, and the Materials Project or the COD lists a sample in its space group.", "The magnetic order is undecided, since the lowest states are too close to rank with confidence.", "Spin–orbit coupling's change in the states at the Fermi level is so large that it may come from a sharp peak in the density of states, and is then unreliable."]}, "run_times": {"relaxation_and_ground_state": ["Our DFT code, r²SCAN single point, 10 runs (18 atoms, spin-polarised): from 2.4 min (49 k-points) to 8.7 min (147 k-points, light settings) on 16 vCPUs, summing to 53 min.", "Our DFT code, r²SCAN single point, 2 runs (18 atoms, 432 k-points, spin-polarised): 6.9 to 16 min each on 32 vCPUs.", "Our DFT code, r²SCAN relaxation (18 atoms, 200 k-points, spin-polarised, 8 steps): 19 min on 16 vCPUs (AMD EPYC).", "Our DFT code, r²SCAN single point (18 atoms, 147 k-points, light settings): 18 s on 4 vCPUs (AMD EPYC).", "Our DFT code, r²SCAN single point, 3 runs (18 atoms, 147 k-points, spin-polarised, light settings): 19 to 43 s each on 16 vCPUs (AMD EPYC), summing to 86 s.", "Our DFT code, r²SCAN single point, with its SCF unconverged, 2 runs (18 atoms, 432 k-points, spin-polarised): 5.4 to 5.5 min each on 16 vCPUs.", "Our DFT code, r²SCAN single point with band energies, with its SCF unconverged (18 atoms, 432 k-points, bands at 104 k-points, spin-polarised): 3.4 min on 16 vCPUs (AMD EPYC).", "Our DFT code, r²SCAN single point with band energies (18 atoms, 432 k-points, bands at 104 k-points, spin-polarised): 7.3 min on 32 vCPUs (AMD EPYC).", "Our DFT code, r²SCAN single point with density of states (18 atoms, 100 k-points, 800-point k-mesh for the density of states, spin-polarised): 4.9 min on 16 vCPUs (AMD EPYC).", "Our DFT code, r²SCAN+SOC single point with density of states (18 atoms, 100 k-points, 800-point k-mesh for the density of states): 99 s on 16 vCPUs (AMD EPYC).", "Together these used 41 vCPU-hours."]}}